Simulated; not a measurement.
{"formula": "Ba7Nb4MoO20", "space_group": "P3m1", "property": "relaxed structure and formation energy", "method": {"name": "r²SCAN", "program": "dft", "known_error": "On oxides and halides in our tests, it missed measured formation enthalpies by 0.07 eV per atom and volumes by 1% on average. Its competing phases and elements may have used any of our builds. Put on one zero, their energies agreed within 0.13 meV per atom in nine of ten, but about one magnetic run in fifty ended in another state."}, "notes": ["A learned potential took the relaxation's first steps, and DFT finished it. No distortion of lower symmetry was looked for, except any that an order of spins or orbitals brings, so the crystal may be unstable against one.", "The hull is built from a list of measured and predicted phases of these elements, in the same method. Most of those were relaxed by a learned potential and then loosely by DFT, which in a few left the potential's cell as it was.", "In our tests the cohesive energies of 22 transition metals missed by 0.4 eV per atom on average, and a compound carries its elements' errors in proportion.", "A label such as Ba1 counts that element's sites, in the structure's order.", "The formation energy is relative to bcc Ba, bcc Nb, bcc Mo and O₂ molecules.", "Our list of phases has no other structure of this formula, so none was compared.", "The relaxed crystal is itself among the listed phases, one from the Materials Project.", "The gap in r²SCAN is typically 20 to 30% too narrow, by our tests."], "values": {"formation_energy_eV_per_atom": -3.107, "energy_above_hull_meV_per_atom": 7, "cohesive_energy_eV_per_atom": 6.31, "band_gap_eV": 2.96, "gap_is_direct": false, "least_direct_gap_eV": 2.99, "density_g_per_cm3": 5.84, "volume_Å3_per_atom": 15.53, "magnetic_order": "none", "dimensions_of_bonding": 3, "is_polar": true, "nearest_neighbours_Å": {"Mo–O": 1.77, "Nb–O": 1.84, "Ba–O": 2.63}, "neighbours": {"Ba1 and Ba3": "12 O at 2.88 to 3.14 Å [BaO₁₂ anticuboctahedron]", "Ba2": "12 O (6 at 2.65 to 2.85 and 6 at 3.40 to 3.42 Å) [distorted BaO₁₂ icosahedron]", "Ba4": "10 O (3 at 2.63, 1 at 2.68 and 6 at 3.04 Å)", "Ba5 and Ba7": "12 O at 2.78 to 2.94 Å [BaO₁₂ cuboctahedron]", "Ba6": "10 O (3 at 2.64, 1 at 2.76 and 6 at 3.03 Å)", "Nb1": "6 O (3 at 1.99 and 3 at 2.04 Å) [NbO₆ octahedron]", "Nb2": "4 O (3 at 1.84 and 1 at 1.86 Å) [NbO₄ tetrahedron]", "Nb3 and Nb4": "6 O (3 at 1.86 to 1.87 and 3 at 2.20 to 2.22 Å) [NbO₆ octahedron, uneven bonds, angles 85 to 100°]", "Mo": "4 O at 1.77 Å [MoO₄ tetrahedron]", "O1": "1 Nb at 1.86 Å and 4 Ba (1 at 2.68 and 3 at 3.42 Å)", "O2": "1 Mo at 1.77 Å and 4 Ba (1 at 2.76 and 3 at 3.40 Å)", "O3, O5 and O6": "1 Nb at 1.84 to 1.87 Å and 4 Ba at 2.63 to 3.03 Å", "O4 and O8": "2 Nb at 1.99 to 2.22 Å (175 to 178° apart) and 4 Ba at 2.88 to 3.10 Å", "O7": "1 Mo at 1.77 Å and 4 Ba (1 at 2.85, 2 at 3.04 and 1 at 3.14 Å)"}, "shortest_distances_of_other_pairs_Å": {"Ba–Nb": 3.54, "Ba–Mo": 3.66, "Ba–Ba": 3.76}, "lowest_mixture_of_other_formulas": [{"formula": "Ba5Nb4O15", "space_group": "P-3m1", "share_of_atoms": 0.75, "formation_energy_eV_per_atom": -3.21, "structure_is_from": "the Materials Project"}, {"formula": "Ba2MoO5", "space_group": "Pna2_1", "share_of_atoms": 0.25, "formation_energy_eV_per_atom": -2.823, "structure_is_by_analogy": true}], "energy_above_that_mixture_meV_per_atom": 7}, "structure": {"cell": {"a": 5.88, "c": 16.598}, "sites": [["Ba", "1a", 0, 0, 0], ["Ba", "1a", 0, 0, 0.2677], ["Ba", "1a", 0, 0, 0.5631], ["Ba", "1b", "1/3", "2/3", 0.4521], ["Ba", "1b", "1/3", "2/3", 0.7016], ["Ba", "1c", "2/3", "1/3", 0.0977], ["Ba", "1c", "2/3", "1/3", 0.8483], ["Nb", "1a", 0, 0, 0.7767], ["Nb", "1b", "1/3", "2/3", 0.179], ["Nb", "1b", "1/3", "2/3", 0.9257], ["Nb", "1c", "2/3", "1/3", 0.6245], ["Mo", "1c", "2/3", "1/3", 0.3702], ["O", "1b", "1/3", "2/3", 0.2908], ["O", "1c", "2/3", "1/3", 0.2637], ["O", "3d", 0.1625, 0.8375, 0.1428], ["O", "3d", 0.1632, 0.8368, 0.8422], ["O", "3d", 0.4946, 0.5054, 0.9784], ["O", "3d", 0.5061, 0.4939, 0.5695], ["O", "3d", 0.831, 0.169, 0.4046], ["O", "3d", 0.8375, 0.1625, 0.7053]], "relaxed_in": "r²SCAN", "before_relaxation": {"source": "a calculated one from the Materials Project", "space_group": "P3m1", "cell": {"a": 5.974, "c": 16.831}, "sites": [["Ba", "1a", 0, 0, 0], ["Ba", "1a", 0, 0, 0.2711], ["Ba", "1a", 0, 0, 0.5671], ["Ba", "1b", "1/3", "2/3", 0.4565], ["Ba", "1b", "1/3", "2/3", 0.7054], ["Ba", "1c", "2/3", "1/3", 0.1022], ["Ba", "1c", "2/3", "1/3", 0.8528], ["Nb", "1a", 0, 0, 0.7803], ["Nb", "1b", "1/3", "2/3", 0.1842], ["Nb", "1b", "1/3", "2/3", 0.9297], ["Nb", "1c", "2/3", "1/3", 0.6287], ["Mo", "1c", "2/3", "1/3", 0.3749], ["O", "1b", "1/3", "2/3", 0.2958], ["O", "1c", "2/3", "1/3", 0.2682], ["O", "3d", 0.1626, 0.8374, 0.1476], ["O", "3d", 0.1628, 0.8372, 0.8466], ["O", "3d", 0.4948, 0.5052, 0.9825], ["O", "3d", 0.5059, 0.4941, 0.5737], ["O", "3d", 0.8313, 0.1687, 0.4093], ["O", "3d", 0.8374, 0.1626, 0.7094]]}}, "notes_on_the_results": {"notes": ["Through its 10 to 12 O, each Ba shares faces with 7 to 8 Ba and 0 to 7 Nb, edges with 0 to 6 Ba, 0 to 3 Nb and 0 to 3 Mo, and corners with 0 to 9 Ba, 0 to 4 Nb and 0 to 3 Mo. Through its 6 O, Nb1 shares faces with 8 Ba, and corners with 6 Nb (Nb–O–Nb 175 to 178°). Through its 4 O, Nb2 shares edges with 6 Ba, and corners with 4 Ba. Through their 6 O, Nb3 and Nb4 each share faces with 7 Ba, and corners with 3 Ba and 3 Nb (Nb–O–Nb 175 to 178°). Through its 4 O, Mo shares edges with 6 Ba, and corners with 4 Ba.", "No moments survive from a start with parallel spins.", "The band gap is indirect, from Γ to L. The least direct gap lies at A."]}, "run_times": {"relaxation_and_ground_state": ["The learned potential PET-MAD, first guess at the structure, which DFT may not use (32 atoms): 15 s on 4 vCPUs (AMD EPYC).", "r²SCAN single point, 2 runs (32 atoms): 12 s (36 k-points, spin-polarised) and 18 s (144 k-points) on 16 vCPUs (AMD EPYC).", "r²SCAN relaxation (32 atoms, 36 k-points, 9 steps): 21 s on 16 vCPUs (AMD EPYC).", "r²SCAN single point with band energies, 2 runs (32 atoms, 36 k-points): 20 s (bands at 33 k-points) and 20 s (bands at 23 k-points) on 16 vCPUs (AMD EPYC).", "Together these used 25 vCPU-minutes."]}}